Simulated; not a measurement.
{"material": "amorphous Si₇₇Y₂₃ oxide", "family": "silicate glasses and oxynitrides", "design": {"base": "Si", "second": "Y", "second_percent": 23, "third": null, "third_percent": 0, "fourth": null, "fourth_percent": 0, "nitrogen": 0}, "nominal_atomic_percent": {"O": 65.34, "Si": 26.69, "Y": 7.97}, "method": "One cell of this glass, which learned potentials quenched from the melt and DFT then relaxed. One cell's values scatter about the glass's. Springs kept the hot anions from pairing. So fast a quench leaves more disorder than a real glass has, and the composition may really crystallise or unmix. VASP then calculated the cells in r²SCAN+rVV10 at one k-point, without spin. A cell counts as relaxed if no force is over 0.15 eV/Å. A learned potential proposes how the ions follow a strain or a field, and directions in which it slides are pinned. That can leave one cell's modulus a fifth too high. The moduli are Voigt's averages, an upper bound. Neighbours are counted within 1.32 times the cation's usual distance to its three nearest anions, and their means are over the cations. The mean bond length averages each kind of bond's median. The formation energy is from the elements' crystals and molecules, whose runs had their own cutoff and k-meshes, with no correction. The electrons' responses are plain r²SCAN's. The spectrum is of independent electrons on a finer mesh, with the empty bands raised by HSE06's shift. Tauc's line is fitted where α is 30,000 to 200,000 per cm, and no gap is given where it ends well below the cells' lowest transitions. The index is at 633 nm, from ε∞ in a finite field, with that spectrum's dispersion.", "check_against_measurements": {"summary": "Against measurements on dense films and bulk glasses of oxides and oxynitrides, this method's mean error, and its root-mean-square error in a change, were: density 1% low and 5% (45 cases); Young's modulus 18% low and 21% (29 cases); index 1% high and 3% (34 cases); dielectric constant κ 3% low and 37% (76 cases); Tauc gap 13% low and 23% (31 cases, and 1 with no value). Over amorphous materials of all sorts, they were 1% high and 2% for 50 bond lengths, and 1% high and 13% for 53 coordination numbers. No formation energy or thermal conductivity was compared.", "properties": {"density": {"bar": "met", "least_change_taken_as_resolved": "12%"}, "Young's modulus": {"bar": "missed, with an error in a change of 21% (23% among films), against a bar of 11% and 64% for predicting no change", "least_change_taken_as_resolved": "26%"}, "refractive index": {"bar": "missed, with an error in a change of 4.1% among films, against a bar of 3.5% and 19% for predicting no change", "least_change_taken_as_resolved": "7%"}, "dielectric constant κ": {"bar": "missed, with an error in a change of 37% (45% among films), against a bar of 15% and 90% for predicting no change", "least_change_taken_as_resolved": "45%"}, "Tauc gap": {"bar": "missed, with an error in a change of 23%, against a bar of 9% and 39% for predicting no change", "least_change_taken_as_resolved": "26%"}, "mean bond length": {"bar": "missed, with an error in a change of 2.7% among films, against a bar of 2% and 22% for predicting no change", "least_change_taken_as_resolved": "4%"}, "mean coordination number": {"bar": "missed, with an error in a change of 13% (15% among films), against a bar of 10% and 69% for predicting no change", "least_change_taken_as_resolved": "17%"}}}, "atoms_in_the_cell": {"O": 66, "Si": 27, "Y": 8}, "density_g_per_cm3": 2.95, "youngs_modulus_gpa": 60.206, "mean_coordination": 4.429, "mean_bond_length_angstrom": 1.829, "formation_energy_ev_per_atom": -3.146, "static_dielectric_constant": 6.347, "refractive_index": 1.595, "tauc_gap_ev": 6.719, "bulk_modulus_gpa": 38.576, "shear_modulus_gpa": 24.279, "electronic_dielectric_constant": 2.507, "hse06_gap_between_levels_at_gamma_ev": 6.179, "failures": [], "structure_from_the_learned_potential": {"cubic_cell_side_angstrom": 11.369, "positions_angstrom": {"O": [[9.168, 0.516, 9.226], [3.047, 1.796, 9.133], [8.571, 3.066, 10.068], [2.109, 2.568, 11.351], [8.439, 9.055, 7.664], [5.291, 10.585, 3.182], [10.632, 5.034, 8.393], [2.263, 0.166, 4.983], [8.715, 5.271, 0.106], [4.158, 7.381, 6.384], [5.702, 1.155, 1.391], [6.47, 7.328, 7.412], [1.471, 3.895, 9.21], [2.423, 10.813, 10.123], [6.641, 1.441, 9.138], [4.644, 6.025, 2.301], [2.685, 5.377, 0.216], [3.723, 1.37, 3.134], [11.269, 9.257, 11.015], [10.211, 7.295, 6.886], [4.239, 0.529, 6.779], [1.732, 0.164, 7.577], [3.74, 8.634, 4.089], [6.232, 8.098, 3.275], [9.159, 8.851, 5.014], [4.174, 3.938, 9.839], [4.953, 9.215, 8.205], [6.873, 8.536, 9.75], [8.821, 8.129, 0.407], [10.352, 3.25, 3.139], [10.656, 10.052, 6.89], [0.432, 1.205, 9.393], [6.471, 3.771, 7.487], [0.944, 6.324, 9.895], [6.847, 5.567, 3.781], [7.6, 3.372, 5.176], [9.981, 0.679, 3.305], [1.616, 7.568, 5.348], [2.761, 2.697, 5.132], [2.245, 8.956, 0.687], [0.12, 5.512, 4.762], [3.571, 11.104, 1.154], [6.586, 5.108, 9.913], [2.732, 5.279, 5.081], [4.56, 9.443, 10.828], [8.684, 5.038, 6.775], [1.443, 5.777, 7.249], [1.06, 1.767, 3.306], [10.874, 1.81, 5.508], [5.049, 4.079, 4.945], [0.159, 4.6, 0.573], [0.649, 6.979, 1.083], [8.625, 10.561, 1.615], [10.341, 0.764, 0.594], [11.335, 9.097, 2.308], [9.219, 6.588, 2.38], [8.663, 2.369, 7.514], [8.615, 6.688, 8.818], [8.235, 1.847, 1.613], [5.783, 9.308, 5.566], [3.817, 3.958, 7.17], [4.675, 7.017, 9.778], [6.318, 3.081, 2.97], [6.827, 6.559, 1.249], [6.614, 3.555, 0.479], [2.93, 9.562, 6.437]], "Si": [[9.678, 8.848, 6.519], [3.159, 10.075, 0.001], [0.839, 5.295, 8.656], [9.309, 0.646, 1.841], [1.164, 5.797, 0.074], [5.266, 9.193, 3.995], [10.881, 1.938, 3.912], [1.358, 5.977, 5.613], [3.026, 8.267, 5.5], [2.874, 11.17, 6.429], [5.341, 8.423, 6.845], [8.452, 6.672, 0.932], [1.902, 0.609, 9.152], [3.574, 4.006, 5.575], [2.432, 1.509, 4.096], [7.647, 7.916, 8.459], [7.653, 4.261, 10.747], [6.733, 2.372, 1.609], [6.472, 4.048, 4.223], [8.184, 1.778, 9.043], [0.65, 8.644, 0.932], [2.74, 3.205, 10.036], [9.584, 6.027, 7.671], [5.208, 8.538, 9.686], [6.067, 6.55, 2.728], [7.895, 3.631, 6.748], [4.575, 0.351, 2.232]], "Y": [[4.965, 2.096, 8.001], [10.896, 5.23, 2.734], [10.697, 0.728, 7.348], [4.787, 5.491, 0.182], [5.158, 5.392, 8.236], [9.338, 8.846, 2.898], [9.422, 10.145, 10.888], [11.351, 2.524, 11.174]]}}, "structure_relaxed_by_dft": {"cubic_cell_side_angstrom": 11.244, "positions_angstrom": {"O": [[9.136, 0.537, 9.065], [3.122, 1.746, 9.154], [8.428, 3.137, 9.754], [2.448, 2.632, 0.175], [8.492, 8.933, 7.753], [5.346, 10.622, 3.191], [10.622, 4.819, 8.039], [2.033, 0.133, 4.999], [8.617, 5.19, 0.131], [4.196, 7.393, 6.349], [5.488, 1.284, 1.341], [6.502, 7.267, 7.338], [1.605, 3.839, 9.093], [2.507, 10.595, 10.028], [6.598, 1.343, 8.973], [4.438, 6.153, 2.239], [2.658, 5.36, 0.078], [3.592, 1.348, 3.182], [11.133, 9.083, 10.802], [10.203, 7.228, 6.76], [4.11, 0.593, 6.614], [1.658, 0.276, 7.624], [3.735, 8.746, 4.133], [6.181, 8.11, 3.245], [8.987, 8.803, 5.031], [4.246, 3.946, 9.652], [5.04, 9.217, 8.174], [6.875, 8.336, 9.73], [8.719, 7.997, 0.476], [10.315, 3.106, 2.865], [10.603, 10.012, 6.805], [0.544, 1.236, 9.71], [6.405, 3.785, 7.33], [0.738, 6.174, 9.777], [6.439, 5.607, 3.986], [7.483, 3.303, 5.002], [9.603, 0.63, 3.285], [1.655, 7.505, 5.245], [2.368, 2.725, 4.982], [2.199, 8.756, 0.696], [0.192, 5.37, 4.761], [3.465, 10.907, 1.26], [6.548, 5.28, 9.708], [2.83, 5.26, 4.978], [4.62, 9.301, 10.849], [8.621, 5.001, 6.524], [1.589, 5.768, 7.194], [0.925, 1.486, 3.07], [10.74, 1.794, 5.371], [4.866, 3.581, 4.722], [0.244, 4.421, 0.663], [0.553, 6.837, 1.082], [8.288, 10.384, 1.558], [10.167, 0.579, 0.645], [11.109, 9.023, 2.235], [9.071, 6.469, 2.473], [8.569, 2.321, 7.304], [8.671, 6.496, 8.694], [8.054, 1.82, 1.414], [5.833, 9.329, 5.559], [3.748, 3.838, 7.009], [4.558, 6.987, 9.611], [6.36, 3.364, 2.679], [6.724, 6.404, 1.348], [6.453, 3.532, 0.207], [2.811, 9.481, 6.529]], "Si": [[9.628, 8.785, 6.494], [3.163, 9.87, 0.074], [0.882, 5.165, 8.52], [9.01, 0.564, 1.772], [1.106, 5.675, 0.053], [5.28, 9.235, 4.005], [10.641, 1.813, 3.788], [1.447, 5.918, 5.554], [3.019, 8.262, 5.51], [2.73, 11.084, 6.432], [5.409, 8.411, 6.817], [8.339, 6.548, 1.001], [1.924, 0.616, 9.227], [3.447, 3.844, 5.431], [2.238, 1.419, 4.045], [7.675, 7.729, 8.444], [7.565, 4.307, 10.475], [6.593, 2.447, 1.408], [6.296, 3.989, 4.132], [8.118, 1.776, 8.861], [0.581, 8.505, 0.893], [2.837, 3.207, 9.981], [9.578, 5.904, 7.456], [5.218, 8.455, 9.627], [5.867, 6.555, 2.77], [7.814, 3.602, 6.565], [4.486, 0.402, 2.242]], "Y": [[4.936, 2.069, 7.887], [10.791, 5.189, 2.737], [10.619, 0.797, 7.307], [4.756, 5.494, 0.148], [5.031, 5.383, 8.049], [9.12, 8.773, 2.905], [9.286, 9.991, 10.702], [0.401, 2.229, 0.602]]}}, "run_times": ["melt and quench on the learned potential PET-MAD-S 1.6 (with VASP's single points, to correct its pressure), 6 runs (98 to 101 atoms): 4,347 to 7,989 s each on 4 vCPUs (AMD EPYC, Intel Xeon).", "r²SCAN+rVV10 relaxation in VASP, 6 runs (98 to 101 atoms): 223 to 886 s each on 16 vCPUs (AMD EPYC, Intel Xeon).", "r²SCAN response to a field in VASP, 4 runs (101 atoms): 926 to 1,948 s each on 16 vCPUs (AMD EPYC, Intel Xeon).", "r²SCAN+rVV10 force constants in VASP, 4 runs (101 atoms): 650 to 3,383 s each on 16 vCPUs (AMD EPYC).", "r²SCAN+rVV10 elastic constants in VASP, 6 runs (98 to 101 atoms): 940 to 1,371 s each on 16 vCPUs (AMD EPYC).", "HSE06 levels in VASP, 4 runs (101 atoms): 181 to 242 s each on 16 vCPUs (AMD EPYC).", "r²SCAN optical spectrum in VASP, 4 runs (101 atoms): 385 to 689 s each on 16 vCPUs (AMD EPYC, Intel Xeon)."]}